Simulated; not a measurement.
{"formula": "Na2Cu2ZrS4", "space_group": "C2/m", "property": "elastic stiffness", "method": {"name": "r²SCAN, from the stresses under strains of about 1% with the atoms relaxed, at 0 K", "program": "dft", "known_error": "In our tests of r²SCAN on semiconductors and insulators without moments, the bulk modulus was typically 6% from the measured one (167 crystals), and the shear modulus 4%, mostly too high (57)."}, "notes": ["The constants are the independent ones, in Voigt's notation, with x along a and y in the plane of a and b.", "The first three moduli are a polycrystal's, as Hill's means of Reuss's and Voigt's bounds, and they give the sound speeds and the Debye temperature. The hydrostatic bulk modulus is a single crystal's, in the limit of zero pressure. The minimum conductivity is Cahill's estimate of what vibrations alone would carry in the same solid fully disordered, at high temperature, and isn't the crystal's.", "An elastically stable crystal can still have unstable vibrations.", "The remaining notes are on the crystal's structure and ground state.", "r²SCAN puts Cu's and Ag's filled d levels too high, so such a compound's gap is typically 0.6 to 1.1 eV too narrow, and can close."], "caution": "Some of these results are doubtful; see the notes after them.", "values": {"bulk_modulus_GPa": 53.9, "shear_modulus_GPa": 22.8, "young_modulus_GPa": 60.0, "poisson_ratio": 0.31, "elastically_stable": true, "elastic_constants_GPa": {"C11": 128, "C12": 22.8, "C13": 25.6, "C22": 137, "C23": 23.3, "C33": 85.9, "C44": 10.8, "C55": 14.7, "C66": 21.8, "C15": 7.3, "C25": 1.5, "C35": -0.7, "C46": 6.5}, "density_g_per_cm3": 3.91, "hydrostatic_bulk_modulus_GPa": 52.7, "bulk_modulus_bounds_GPa": [52.7, 55.0], "shear_modulus_bounds_GPa": [17.6, 28.1], "universal_anisotropy_index": 3.0, "bulk_over_shear_modulus": 2.36, "young_moduli_along_x_y_z_GPa": [115, 129, 77.8], "linear_compressibilities_along_x_y_z_per_TPa": [5.33, 4.96, 8.69], "longitudinal_sound_speed_km_per_s": 4.64, "transverse_sound_speed_km_per_s": 2.42, "mean_sound_speed_km_per_s": 2.7, "debye_temperature_K": 304, "minimum_lattice_thermal_conductivity_W_per_m_K": 0.75}, "structure": {"cell": {"a": 13.676, "b": 3.728, "c": 7.068, "beta": 112.45}, "sites": [["Na", "4i", 0.138, 0, 0.5591], ["Cu", "4i", 0.32, 0, 0.0116], ["Zr", "2a", 0, 0, 0], ["S", "4i", 0.2045, 0, 0.2008], ["S", "4i", 0.4891, 0, 0.2469]], "relaxed_in": "r²SCAN", "starting_structure": "a calculated one from the Materials Project"}, "ground_state": {"method": "r²SCAN", "program": "dft", "energy_above_hull_meV_per_atom": 1, "magnetic_order": "none"}, "notes_on_the_results": {"notes": ["The crystal is so anisotropic that its polycrystal's shear modulus, and what follows from that, is only a rough guide."]}, "run_times": {"this_property": ["r²SCAN relaxation in a fixed cell for the elastic constants, 8 runs (9 atoms, 3,240 k-points): from 3.3 min (5 steps) to 8.3 min (6 steps) on 16 vCPUs (AMD EPYC), summing to 46 min."]}}